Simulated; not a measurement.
{"formula": "Bi3ScSe6", "space_group": "P2_1/m", "property": "refractive index and optical absorption", "method": {"name": "r²SCAN with spin–orbit coupling, by independent particles, with the shift that would give HSE06's gap without the coupling, and without excitons, local fields or phonons", "program": "dft", "known_error": "In our tests it missed 15 measured gaps of compounds of Tl, Pb or Bi by 0.4 eV on average, mostly too low, and eight refractive indices were 4% too high."}, "notes": ["Each transition is smeared by 0.1 eV, which limits how well an onset is placed.", "The remaining notes are on the crystal's structure and ground state.", "The ground state's band edges weren't searched for again with spin–orbit coupling, so its gap with that may be too wide. The ground state's two gaps alone don't show whether spin–orbit coupling has inverted the bands.", "Without spin–orbit coupling, the gap in r²SCAN+rVV10 of a compound of Pb, Bi or Po can be far wider than the real one, as it is in PbTe and Bi₂Te₃.", "With spin–orbit coupling a gap in r²SCAN+rVV10 is usually too narrow, unless the bands are inverted, so it needn't be nearer the real one than the gap without."], "structure": {"cell": {"a": 11.998, "b": 4.002, "c": 11.853, "beta": 106.01}, "sites": [["Bi", "2e", 0.018, 0.25, 0.3062], ["Bi", "2e", 0.4102, 0.25, 0.8518], ["Bi", "2e", 0.6626, 0.25, 0.5791], ["Sc", "2e", 0.8193, 0.25, 0.9659], ["Se", "2e", 0.0402, 0.25, 0.9043], ["Se", "2e", 0.2102, 0.25, 0.2216], ["Se", "2e", 0.3768, 0.25, 0.0726], ["Se", "2e", 0.4082, 0.25, 0.5886], ["Se", "2e", 0.7534, 0.25, 0.1869], ["Se", "2e", 0.8786, 0.25, 0.5279]], "relaxed_in": "r²SCAN+rVV10", "starting_structure": "a calculated one from the Alexandria database"}, "values": {"refractive_index_at_long_wavelengths": 3.95, "electronic_permittivity": 15.6, "refractive_index_at_589_nm": 4.73, "refractive_index_at_589_nm_by_polarisation": {"along b": 4.21, "at 37° from c": 4.55, "at 21° from a": 5.37}, "birefringence_at_long_wavelengths": 0.243, "birefringence_at_589_nm": 1.164, "abbe_number": null, "onset_of_direct_absorption_at_1_per_μm_eV": 0.88, "onset_above_band_gap_eV": 0.28, "onset_of_direct_absorption_at_10_per_μm_eV": 1.52, "direct_absorption_at_589_nm_per_μm": 31, "efficiency_of_an_ideal_solar_cell_0.5_μm_thick_by_direct_absorption_percent": 15.4}, "ground_state": {"method": "r²SCAN+rVV10", "program": "dft", "energy_above_hull_meV_per_atom": 85, "magnetic_order": "none"}, "notes_on_the_results": {"notes": ["Every transition is moved up by 0.28 eV, which without the coupling would make the least direct gap 1.43 eV, as in HSE06. The coupling narrows r²SCAN's least direct gap by 0.57 eV, to 0.58 eV, which the shift makes 0.86 eV. It narrows r²SCAN's band gap by 0.57 eV, and the same change turns the 1.17 eV in HSE06 into 0.60 eV.", "Some polarisation reaches 1 per μm at 0.86 eV, and at 1.02 eV all of them do, a spread of 0.16 eV. The first polarisation lies at 42° from a and the last at 13° from c, 77° apart.", "Up to 8 eV, the mean ε₂, smoothed by 0.1 eV, has a peak of 18 at 2.6 eV.", "Light of 589 nm lies above the direct gap, so the index there is the real part of a complex one, which we haven't tested and which can change fast with the wavelength. The mean index doesn't rise from 656 nm to 486, where it is 4.57 and 4.18, so it has no Abbe number.", "Sunlight (AM1.5G) offers 62.1 mA/cm² above the band gap of 0.60 eV, of which a film 500 nm thick on a mirror, with no reflection at its front, absorbs 50.9 by direct transitions. With only the radiative loss of a perfect absorber with that gap, a film's efficiency would be 15.4%.", "Without the coupling, by the same functional and shift, absorption would reach 1 per μm at 1.48 eV, which is 0.31 eV above its band gap of 1.17 eV; the spread between polarisations would be 0.20 eV; at 589 nm the absorption would be 14 per μm and the index 4.86; a film's efficiency would be 23.3%."]}, "run_times": {"this_property": ["r²SCAN single point, 2 runs (20 atoms): 25 s (18 k-points) and 33 s (80 k-points) on 4 vCPUs.", "r²SCAN single point with band energies, 3 runs (20 atoms, 18 k-points): from 30 s (bands at 31 k-points) to 63 s (bands at 44 k-points) on 4 vCPUs, summing to 2.1 min.", "HSE06 single point with band energies (20 atoms, 36 k-points, bands at 10 k-points): 69 s on 32 vCPUs (AMD EPYC).", "r²SCAN+SOC single point with band energies (20 atoms, 18 k-points, with a search for the band edges over many further k-points): 51 s on 16 vCPUs (AMD EPYC).", "r²SCAN+SOC ground state and band symmetries (20 atoms, 24 k-points): 6.8 min on 16 vCPUs (AMD EPYC).", "r²SCAN+SOC single point with independent-particle optics (20 atoms, 36 k-points, 288-point k-mesh for the optics, 216 empty bands): 52 min on 32 vCPUs (AMD EPYC).", "r²SCAN single point with independent-particle optics (20 atoms, 36 k-points, 288-point k-mesh for the optics, 108 empty bands): 3.7 min on 16 vCPUs (AMD EPYC).", "r²SCAN single point with independent-particle optics (20 atoms, 36 k-points, 108 empty bands, k·p interpolation between the k-points): 32 min on 4 vCPUs (AMD EPYC).", "Together these used 33 vCPU-hours."]}}